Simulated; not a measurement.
{"formula": "Sc2Co5SnB2", "space_group": "P4/mbm", "property": "relaxed structure and formation energy", "method": {"name": "r²SCAN", "program": "dft", "known_error": "On magnetic metals in our tests, it missed measured formation enthalpies by 0.08 eV per atom and volumes by 2% on average. Its competing phases and elements may have used any of our builds. Put on one zero, their energies agreed within 0.13 meV per atom in nine of ten, but about one magnetic run in fifty ended in another state."}, "notes": ["A learned potential took the relaxation's first steps, and DFT finished it. No distortion of lower symmetry was looked for, except any that an order of spins or orbitals brings, so the crystal may be unstable against one.", "The values with spin–orbit coupling rest on a further run, with no atom moved and the spins started along c. All the others leave it out.", "The hull is built from a list of measured and predicted phases of these elements, in the same method. Most of those were relaxed by a learned potential and then loosely by DFT, which in a few left the potential's cell as it was.", "In our tests the cohesive energies of 22 transition metals missed by 0.4 eV per atom on average, and a compound carries its elements' errors in proportion.", "The states at the Fermi level are averaged over about 0.1 eV.", "A label such as Co1 counts that element's sites, in the structure's order.", "Our list of phases has no other structure of this formula, so none was compared.", "r²SCAN puts the magnetic metals Cr, Fe and Co too low in energy beside many of their compounds, so one that has been made can seem unstable, most of all where that element is among its competing phases. In our tests, the formation energies of CoSb, Co₂P, Zr₂Co, HfCo₂, FeGe, FeSi and Cr₃Si lay about 0.1 to 0.2 eV per atom above measured ones, but those of Pt's alloys with Cr or Fe (CrPt₃, FePt, FePt₃ and Fe₃Pt) lay about as far below. r²SCAN puts grey tin, the reference for Sn, about 0.1 eV per atom too far below white tin, the metal (against the real difference in Mehl et al., arXiv:2010.07168). So a metal's formation energy can be about 0.1 eV too high for each Sn atom, as our fit to measured intermetallics also finds, with a wide scatter. That changes its energy above the hull only where elemental Sn is a competing phase.", "r²SCAN can give a metal moments that are too large, or that the real one lacks, and can choose the wrong order."], "caution": "Some of these results are doubtful; see the notes after them.", "structure": {"cell": {"a": 8.86, "c": 3}, "sites": [["Sc", "4g", 0.1768, 0.6768, 0], ["Co", "2c", 0, 0.5, 0.5], ["Co", "8j", 0.0695, 0.2303, 0.5], ["Sn", "2a", 0, 0, 0], ["B", "4g", 0.3821, 0.8821, 0]], "relaxed_in": "r²SCAN", "before_relaxation": {"source": "a calculated one from the Alexandria database", "space_group": "P4/mbm", "cell": {"a": 8.842, "c": 3.061}, "sites": [["Sc", "4g", 0.1759, 0.6759, 0], ["Co", "2c", 0, 0.5, 0.5], ["Co", "8j", 0.0703, 0.2304, 0.5], ["Sn", "2a", 0, 0, 0], ["B", "4g", 0.3826, 0.8826, 0]]}}, "values": {"formation_energy_eV_per_atom": -0.414, "energy_above_hull_meV_per_atom": 12, "cohesive_energy_eV_per_atom": 5.15, "band_gap_eV": 0.0, "states_at_fermi_level_per_eV_per_atom": 0.27, "unenhanced_sommerfeld_coefficient_mJ_per_K2_per_mol_of_atoms": 0.63, "density_g_per_cm3": 7.4, "volume_Å3_per_atom": 11.78, "magnetic_order": "ferrimagnetic", "kind_of_order_is_decided_in_this_method": false, "net_moment_μB_per_formula_unit": 0.59, "formation_energy_with_spin_orbit_eV_per_atom": -0.414, "band_gap_with_spin_orbit_eV": 0.0, "states_at_fermi_level_with_spin_orbit_per_eV_per_atom": 0.27, "dimensions_of_bonding": 3, "is_polar": false, "nearest_neighbours_Å": {"Co–B": 2.06, "Sc–B": 2.57, "Co–Sn": 2.61}, "neighbours": {"Sc": "3 B (1 at 2.57 and 2 at 2.66 Å), 10 Co (2 at 2.68, 4 at 2.74 and 4 at 2.77 Å), 2 Sc at 3.00 Å and 2 Sn at 3.26 Å", "Co1": "4 B at 2.11 Å, 4 Co at 2.47 Å and 4 Sc at 2.68 Å", "Co2": "2 B at 2.06 Å (93° apart), 2 Co at 2.47 and 2.51 Å, 2 Sn at 2.61 Å and 4 Sc (2 at 2.74 and 2 at 2.77 Å)", "Sn": "8 Co at 2.61 Å, 2 Sn at 3.00 Å and 4 Sc at 3.26 Å", "B": "6 Co (4 at 2.06 and 2 at 2.11 Å) and 3 Sc (1 at 2.57 and 2 at 2.66 Å) [BCo₆Sc₃ tricapped trigonal prism]"}, "lowest_mixture_of_other_formulas": [{"formula": "ScCo2B2", "space_group": "I4/mmm", "share_of_atoms": 0.5, "formation_energy_eV_per_atom": -0.562, "structure_is_by_analogy": true}, {"formula": "ScCo2Sn", "space_group": "Fm-3m", "share_of_atoms": 0.4, "formation_energy_eV_per_atom": -0.364, "structure_is_from": "the Materials Project"}, {"formula": "Co", "share_of_atoms": 0.1}], "energy_above_that_mixture_meV_per_atom": 12}, "notes_on_the_results": {"notes": ["The formation energy is relative to hcp Sc (ferromagnetic in r²SCAN, unlike the real metal; the moments lower that metal by about 40 meV per Sc atom), ferromagnetic fcc Co (lower in r²SCAN than its usual form), grey Sn and α-rhombohedral B.", "The magnetic order is undecided, since the lowest states are too close to rank with confidence.", "Its electrons could fill whole bands, but these overlap the next by at least 1.09 eV."]}, "run_times": {"relaxation_and_ground_state": ["The learned potential PET-OMat, first guess at the structure, which DFT may not use (20 atoms): 11 s on 4 vCPUs (Intel Xeon).", "r²SCAN single point, 4 runs (20 atoms): from 13 s (144 k-points, light settings) to 39 s (40 k-points, spin-polarised) on 4 vCPUs (Intel Xeon), summing to 1.9 min.", "r²SCAN single point, 33 runs (spin-polarised): from 9 s to 2.2 min (both of those: 20 atoms, 144 k-points, light settings) on 16 vCPUs, summing to 23 min.", "r²SCAN relaxation, 5 runs (20 atoms, spin-polarised): from 35 s to 95 s (both of those: 162 k-points, 6 steps) on 16 vCPUs, summing to 4.6 min.", "r²SCAN single point, 6 runs (40 atoms, spin-polarised, light settings): from 98 s (72 k-points) to 4.4 min (81 k-points) on 16 vCPUs (AMD EPYC), summing to 16 min.", "r²SCAN single point with band energies (20 atoms, 352 k-points, bands at 106 k-points, spin-polarised): 40 s on 16 vCPUs (AMD EPYC).", "r²SCAN single point with density of states (20 atoms, 108 k-points, 864-point k-mesh for the density of states, spin-polarised): 22 s on 16 vCPUs (AMD EPYC).", "r²SCAN+SOC single point with density of states (20 atoms, 108 k-points, 864-point k-mesh for the density of states): 73 s on 16 vCPUs (AMD EPYC).", "Together these used 12 vCPU-hours."]}}